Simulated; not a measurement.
{"material": "amorphous Si₅₈Al₃₃Ti₉ oxide", "nominal_atomic_percent": {"Al": 11.64, "O": 64.73, "Si": 20.46, "Ti": 3.17}, "how_its_cells_were_made": "The learned potential PET-MAD-S 1.6 cooled 6 melts of about 102 atoms (starting temperature 4000 to 4300 K) at 88 to 95 K/ps, with its pressure corrected to DFT's, to 45% of their starting temperature, and then to 300 K in a few ps. VASP, in r²SCAN+rVV10 without spin, then relaxed each glass's atoms and volume at 0 K. Springs kept the hot anions from pairing. So fast a quench leaves more disorder than a real glass has, and the composition may really crystallise or unmix.", "cell": "Number 4 of 6. One cell's values scatter about the glass's.", "atoms_in_the_cell": {"Al": 12, "O": 66, "Si": 20, "Ti": 4}, "structure": {"method": "A learned potential's quench, last relaxed in r²SCAN+rVV10 by our DFT code.", "cubic_cell_side_angstrom": 11.169, "positions_angstrom": {"Al": [[10.05, 2.52, 8.24], [8.77, 9.22, 8.01], [9.55, 8.8, 1.82], [7.83, 7.51, 10.45], [6.46, 4.37, 3.86], [1.96, 6.39, 9.89], [4.58, 7.1, 0.58], [9.19, 5.33, 2.11], [8.54, 2.46, 1.12], [9.75, 0.26, 2.58], [2.67, 7.03, 7.14], [5.96, 7.65, 5.4]], "O": [[5.27, 3.59, 2.92], [7.45, 8.52, 5.21], [10.47, 1.63, 9.62], [7.49, 8.77, 9.27], [8.61, 7.37, 2.23], [10.33, 5.54, 6.69], [7.9, 5.9, 9.65], [1.31, 4.71, 5.37], [3.34, 6.2, 5.77], [9.0, 10.37, 1.17], [3.36, 8.35, 8.01], [1.06, 7.64, 6.71], [9.58, 9.39, 6.31], [1.95, 5.39, 0.09], [7.0, 11.01, 10.5], [7.47, 1.18, 1.58], [2.7, 9.91, 10.03], [1.3, 0.71, 11.09], [4.27, 8.47, 1.55], [10.09, 1.54, 1.05], [5.23, 9.1, 9.9], [3.46, 7.36, 10.37], [7.57, 3.3, 4.59], [5.98, 7.01, 7.08], [5.95, 5.61, 5.07], [9.0, 7.39, 7.69], [0.27, 11.03, 2.81], [6.57, 7.17, 0.59], [2.4, 10.11, 1.5], [7.33, 5.45, 2.67], [0.5, 7.3, 9.71], [10.32, 7.38, 4.67], [9.43, 5.31, 0.4], [5.15, 11.04, 8.47], [10.73, 5.66, 2.78], [4.56, 5.6, 1.38], [6.23, 1.51, 6.82], [7.92, 3.31, 10.92], [0.37, 9.46, 0.05], [4.83, 10.29, 3.53], [0.16, 3.17, 7.22], [3.09, 4.82, 3.47], [1.65, 6.93, 3.86], [6.06, 7.81, 3.17], [4.17, 0.04, 5.98], [3.14, 3.35, 1.31], [6.54, 9.83, 1.63], [10.23, 9.39, 8.92], [8.84, 1.76, 7.28], [0.04, 8.33, 2.44], [3.75, 2.1, 7.56], [4.93, 4.56, 7.58], [8.99, 3.57, 2.45], [9.17, 9.82, 3.53], [9.36, 1.41, 3.78], [3.07, 3.48, 9.85], [7.47, 4.8, 7.03], [4.52, 8.6, 5.4], [7.88, 11.13, 5.45], [9.42, 8.07, 11.1], [9.49, 4.16, 8.99], [10.14, 3.68, 4.86], [0.75, 3.15, 0.05], [7.58, 10.64, 7.94], [2.43, 5.64, 8.32], [2.4, 9.93, 4.46]], "Si": [[2.22, 3.82, 0.07], [7.05, 6.98, 2.19], [10.74, 8.53, 10.15], [7.44, 10.93, 0.87], [8.52, 9.7, 5.03], [6.38, 10.15, 9.23], [5.33, 9.2, 2.47], [2.39, 5.66, 4.61], [1.73, 10.35, 0.05], [3.72, 8.78, 9.48], [0.11, 6.99, 3.41], [8.68, 4.6, 10.37], [7.67, 0.77, 6.84], [9.01, 2.92, 4.02], [3.97, 10.01, 4.91], [5.98, 5.46, 6.74], [4.79, 0.87, 7.23], [0.05, 1.72, 11.02], [11.1, 4.21, 6.02], [4.04, 4.33, 2.24]], "Ti": [[3.37, 3.82, 8.14], [10.53, 7.6, 6.42], [8.81, 5.6, 7.83], [1.41, 9.76, 2.95]]}}, "density": {"method": "The volume that VASP's r²SCAN+rVV10 gave after the learned potential's quench.", "known_error": "It was 4% from the measured density (root mean square) in 45 oxide glasses and dense films.", "g_per_cm3": 2.54}, "thermal_conductivity": {"method": "Calculated by the harmonic theory of Allen and Feldman, in r²SCAN+rVV10 without spin, by our plane-wave PAW DFT code. That relaxed the cell's atoms again at its volume, to 0.003 eV/Å, and found its force constants by perturbation theory, at 500 eV and Γ. They were interpolated to 4×4×4 wavevectors, with the long-ranged forces of the Born charges. A mode's diffusivity sums its couplings to the others by the heat flux, and we gave that sum's delta function a Gaussian's standard deviation of 1.4 meV, which is four spacings of the lower half of the modes. The modes have Bose–Einstein statistics, and the structure is frozen at every temperature. Anharmonicity, the long free paths of sound waves, any electrons' heat and a film's interfaces are left out.", "known_error": "It usually reads low, and it failed its check on films. For about 55 bulk oxide glasses at room temperature, it gave a median 0.8 of the measured value, and 0.65 to 1.1 for eight in ten. About a quarter of those were measured as diffusivities, which we multiplied by our own heat capacities. For 19 oxide and nitride films the median was 0.8 too, but that range was 0.5 to 1.6, and it predicted the changes between one laboratory's films no better than assuming none. In–Zn and In–Ga–Zn oxides read 0.45 to 0.75, and no oxide of Hf or Zr could be checked. Other temperatures are nearly unchecked, and the cold values can be much lower still, as Si₃N₄'s was at 100 K.", "at_300_k_w_per_m_k": 0.931, "along_x_y_and_z_at_300_k_w_per_m_k": [0.946, 0.851, 0.995], "by_temperature_w_per_m_k": {"100 K": 0.456, "150 K": 0.639, "200 K": 0.767, "250 K": 0.861, "300 K": 0.931, "400 K": 1.03, "500 K": 1.08, "600 K": 1.12}}, "dielectric_response": {"method": "Perturbation theory in r²SCAN+rVV10 by our DFT code, on a shifted 2×2×2 mesh, with the ions' part from the harmonic modes at Γ. One soft mode can dominate that part in a cell.", "known_error": "These weren't themselves checked against measurements. In 356 oxide cells both constants were a median 2% above those of a method in VASP, whose static constant erred by about 25% against measured oxides. That one was 1.6 to 1.8 times too high for five of nine films with much La or Zr, and only 0.4 to 0.6 of the four highest measured constants, those of Nb₂O₅, SrTa₂O₆, LaLuO₃ and a bismuth borate.", "electronic_dielectric_constant": 2.51, "static_dielectric_constant": 5.92, "mean_born_charges_e": {"Al": 2.8, "O": -1.73, "Si": 3.3, "Ti": 3.7}}, "run_times": ["r²SCAN+rVV10 relaxation, perturbation theory with a field and Allen–Feldman sums in our DFT code (102 atoms): 393 s on 16 vCPUs (AMD EPYC)."]}